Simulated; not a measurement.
{"formula": "Ca(SCN)2", "space_group": "C2/c", "property": "point defect", "of": {"defect": "S on N's site"}, "method": {"name": "HSE06 supercell at one k-point, with the atoms held where r²SCAN left them after a search in PBEsol, and corrected for its size", "program": "VASP 6.6.1, with our DFT code for the band gap and the permittivities, and pydefect 0.10.1 for the correction"}, "notes": ["Charges from +1 to −3 were calculated, in a supercell of 56 atoms whose images lie 10.1 Å apart. There, at one mean-value k-point, away from Γ, VASP relaxed 17 defect structures with PBEsol, and then, with r²SCAN, the best at each charge that the defect held. A relaxation stops, often at its first step in the second functional, once it is predicted to gain under 4 meV more in the first or 8 meV in the second, and that gain is counted. One that runs out of steps may have up to 50 meV left. The size correction (after Kumagai and Oba) uses a static permittivity of 5.7 to 8.6 by axis.", "Only the nearest neighbours are listed, so longer bonds may be left out.", "The remaining notes are on the crystal's structure and ground state.", "The gap in r²SCAN is typically 20 to 30% too narrow, by our tests."], "caution": "Some of these results are doubtful; see the notes after them.", "values": {"host_band_gap_eV": 4.6, "stable_charges": [1, 0, -1, -2], "transition_levels": [{"charges": "+1/0", "above_valence_band_eV": 2.29, "below_conduction_band_eV": 2.31}, {"charges": "0/-1", "above_valence_band_eV": 2.38, "below_conduction_band_eV": 2.22}, {"charges": "-1/-2", "above_valence_band_eV": 3.31, "below_conduction_band_eV": 1.29}]}, "structure": {"cell": {"a": 9.754, "b": 6.404, "c": 7.761, "beta": 90.29}, "sites": [["Ca", "4e", 0, 0.0883, 0.25], ["C", "8f", 0.1162, 0.3599, 0.8979], ["N", "8f", 0.0566, 0.2128, 0.95], ["S", "8f", 0.2006, 0.4426, 0.3233]], "relaxed_in": "r²SCAN", "starting_structure": "a measured one from the Crystallography Open Database"}, "ground_state": {"method": "r²SCAN", "program": "our DFT code", "energy_above_hull_meV_per_atom": 193, "magnetic_order": "none"}, "notes_on_the_results": {"notes": ["VASP then ran HSE06 on five of the defect's structures and on the perfect cell, with the atoms held. Those are the states that were stable in r²SCAN or might become so, and the hybrid hasn't tested any other charge. The valence-band top is the perfect cell's highest level, moved by r²SCAN's step from its k-point to the true top, and the gap of 4.6 eV is HSE06's by our DFT code.", "As the Fermi level rises through the gap, the defect's charge goes from +1 to 0, then −1, then −2. (+1/0) lies 2.29 eV above the valence-band top and 2.31 eV below the conduction-band bottom. (0/−1) lies 2.38 eV above the valence-band top and 2.22 eV below the conduction-band bottom. (−1/−2) lies 3.31 eV above the valence-band top and 1.29 eV below the conduction-band bottom.", "Counting from the valence-band top, the study from r²SCAN's energies, in the same gap, has (+1/0) at 2.25 eV; (0/−1) at 2.47 eV; (−1/−2) at 3.20 eV; (−2/−3) at 4.53 eV.", "At a charge of +1, it has 1 C at 1.54 Å, where N had 1 C at 1.18 Å, and lies 0.3 Å off the site. At a charge of 0, with one unpaired electron and 58% of the atoms' spin on one C, it has 1 C at 1.61 Å, where N had 1 C at 1.18 Å, and lies 0.3 Å off the site. At a charge of −1, it has 1 C at 1.68 Å, where N had 1 C at 1.18 Å, and lies 0.4 Å off the site, and 2 C atoms have moved 0.9 to 1.0 Å off their sites. At a charge of −2, with one unpaired electron and 70% of the atoms' spin on one C and one N, it has 1 C at 1.71 Å, where N had 1 C at 1.18 Å, and 2 C atoms have moved 0.9 to 1.0 Å off their sites.", "At a charge of +1, HSE06 leaves a force of 1.1 eV/Å, net of any in the perfect cell, on an atom, so that state might gain up to some tenths of an eV by relaxing.", "The charge 0 is stable by only 0.04 eV, which is within this method's error, so it may not be stable at all. HSE06 often makes so wide a gap too narrow, by a few tenths of an eV or, in the widest, by over 2 eV, so levels may lie further from one edge or both than is given, and one just inside the true gap may be missed."], "on_the_method": {"known_error": "This sort of defect wasn't checked systematically, but donors' levels deeper than 0.1 eV were 0.3 eV from measured ones on average, and anion vacancies' 0.5 eV."}}, "run_times": {"this_property": ["Our DFT code, r²SCAN single point (14 atoms, 48 k-points): 9 s on 4 vCPUs (Intel Xeon Platinum 8488C).", "Our DFT code, HSE06 single point with band energies (14 atoms, 24 k-points, bands at 7 k-points): 73 s on 16 vCPUs (AMD EPYC).", "Our DFT code, r²SCAN single point with band energies (14 atoms, 75 k-points, bands at 4 k-points): 12 s on 4 vCPUs (AMD EPYC).", "Our DFT code, r²SCAN DFPT Γ-point phonons, permittivity and Born charges with their ground state (14 atoms, 48 k-points, further k-points of its own for the field's response): 26 s on 16 vCPUs (AMD EPYC).", "pydefect, finite-size charge corrections, 22 runs: 2 to 4 s each on 4 vCPUs, summing to 54 s.", "Its runs, timed or not, include those on the perfect crystal, and the semilocal search for the defect's structures."]}}